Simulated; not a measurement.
{"material": "amorphous Si₈₇Sr₁₃ oxynitride with 22% N", "family": "silicate, aluminate and oxynitride glasses", "design": {"Al": 0, "Mg": 0, "Sr": 13, "La": 0, "Y": 0, "Sc": 0, "Ta": 0, "Ti": 0, "nitrogen": 22}, "nominal_atomic_percent": {"Si": 32.41, "Sr": 4.84, "O": 48.95, "N": 13.8}, "method": "A learned potential (a NEP fitted to r²SCAN) cooled 16 melts of about 401 atoms from 4136 K at 7 K/ps in LAMMPS. Anions were kept from pairing in the melts, and any percentage of N in the name is of the anions. The densities and neighbours are the potential's, at 300 K, over the 16 that stayed amorphous. The mean coordination counts the anions around a cation, which lie within 2.1 Å of Si and 3.3 Å of Sr, or 0.1 Å more for nitrogen. The neighbours are counted in the same way. The rest are means over small cells, which the potential quenched faster. r²SCAN in the DFT code relaxed the atoms without spin, in a cell whose volume the potential had set, and HSE06 was run on the result. A gap lies between a cell's highest filled and lowest empty levels at Γ, so tail and defect states count. The formation energy is from the elements' crystals and O₂ and N₂ molecules, with no correction. The quench is many orders of magnitude faster than any real melt's, and the glass has no hydrogen or pores, so a deposited film may be denser or lighter. This composition may crystallise, unmix or lose nitrogen when it is really melted.", "check_against_measurements": {"summary": "This method's density was compared with 56 measurements on bulk silicate, aluminate and oxynitride glasses, of which 23 were new after the potential's last refit. It was 4% low on average and 11% low at worst, in the only glass with Ta, and a change between two glasses was off by 3.7% (root mean square). Only one glass had Ti, and every one with nitrogen also had Mg, Sr, Sc, Y or La. The number density is the same quantity over the known mean mass, so it has the same errors. No deposited film was compared, and nor was any gap, formation energy or coordination number.", "properties": {"density": {"bar": "met", "least_change_taken_as_resolved": "8%"}, "number density": {"bar": "met", "least_change_taken_as_resolved": "8%"}}}, "density_g_per_cm3": {"mean": 2.756, "standard_error": 0.012}, "atoms_per_nm3": {"mean": 71.804, "standard_error": 0.318}, "mean_coordination": {"mean": 4.379, "standard_error": 0.01}, "formation_energy_ev_per_atom": {"mean": -2.499, "standard_error": 0.013}, "r2scan_gap_ev": {"mean": 3.554, "standard_error": 0.046}, "hse06_gap_ev": {"mean": 4.471, "standard_error": 0.045}, "each_glass_density_g_per_cm3": [2.854, 2.714, 2.722, 2.677, 2.795, 2.816, 2.749, 2.72, 2.763, 2.792, 2.732, 2.703, 2.806, 2.766, 2.775, 2.709], "neighbours": {"Si": {"O": {"number": 2.88, "distance_angstrom": 1.64}, "N": {"number": 1.126, "distance_angstrom": 1.722}}, "Sr": {"O": {"number": 5.341, "distance_angstrom": 2.738}, "N": {"number": 1.531, "distance_angstrom": 2.796}}}, "small_cells": {"asked": 6, "relaxed": 6, "with_hse06": 6, "whose_relaxation_ended_early": 0, "with_crystalline_order": 0}, "run_times": ["a learned potential's quench at 7 K/ps in LAMMPS, 4 melts to a run, 4 runs (395 to 405 atoms): 3,118 to 4,052 s each on 4 vCPUs (AMD EPYC, Intel Xeon).", "a learned potential's quench of 6 small cells in LAMMPS (83 atoms): 206 s on 4 vCPUs (AMD EPYC).", "r²SCAN relaxation, 6 runs (78 to 83 atoms): 24 to 62 s each on 16 vCPUs (AMD EPYC, Intel Xeon).", "r²SCAN single point, 6 runs (78 to 83 atoms): 6 to 9 s each on 16 vCPUs (AMD EPYC, Intel Xeon).", "HSE06 single point, 6 runs (78 to 83 atoms): 11 to 18 s each on 16 vCPUs (AMD EPYC)."]}